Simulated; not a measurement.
{"formula": "Cs3AlO3", "space_group": "P2_1/c", "property": "spin–orbit splittings at the band edges", "method": {"name": "r²SCAN with spin–orbit coupling", "program": "our DFT code", "known_error": "In our tests on 11 semiconductors with no atom heavier than tellurium, r²SCAN's split-off energies were typically 5% under the measured ones (in Carrier and Wei, arXiv:cond-mat/0403409), while its gaps are usually too narrow, and its spin splittings have had only one test against measurement (Sakano et al., arXiv:1205.3005)."}, "notes": ["The bands, and so the gap, were made self-consistent with spin–orbit coupling, with no atom moved.", "The crystal has an inversion, which with time reversal keeps every level twofold, so no band's spins are split.", "The remaining notes are on the crystal's structure and ground state.", "The gap in r²SCAN is typically 20 to 30% too narrow, by our tests."], "values": {"r²SCAN_gap_without_the_coupling_eV": 2.97, "r²SCAN_gap_with_the_coupling_eV": 2.97, "valence_top_at": "Γ", "conduction_bottom_at": "Γ", "valence_spin_splitting_meV": 0, "valence_spin_splitting_coefficient_α_eV_Å": 0, "conduction_spin_splitting_meV": 0, "conduction_spin_splitting_coefficient_α_eV_Å": 0}, "structure": {"cell": {"a": 7.922, "b": 12.763, "c": 7.209, "beta": 114.61}, "sites": [["Cs", "4e", 0.019, 0.1509, 0.4369], ["Cs", "4e", 0.2258, 0.0625, 0.0144], ["Cs", "4e", 0.4266, 0.6959, 0.6317], ["Al", "4e", 0.3592, 0.5446, 0.0138], ["O", "4e", 0.1731, 0.5994, 0.8032], ["O", "4e", 0.3346, 0.5614, 0.2421], ["O", "4e", 0.4142, 0.0892, 0.4678]], "relaxed_in": "r²SCAN", "starting_structure": "a calculated one from the Materials Project"}, "ground_state": {"method": "r²SCAN", "program": "our DFT code", "energy_above_hull_meV_per_atom": 0, "magnetic_order": "none"}, "notes_on_the_results": {"notes": ["Without the coupling, neither edge is a threefold level that lies clear of the other bands, so no split-off energy is given.", "The remaining notes are on the crystal's structure and ground state.", "An estimate puts this formula's other structure higher. It rests on a stored DFT result in ABINIT's r²SCAN, shifted by a fit to the scale of our DFT code's r²SCAN. Only the shift depends on a structure that a learned potential relaxed."]}, "run_times": {"this_property": ["Our DFT code, r²SCAN+SOC single point with band energies (28 atoms, 20 k-points, with a search for the band edges over many further k-points): 35 s on 16 vCPUs (AMD EPYC)."]}}